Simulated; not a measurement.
{"formula": "Pt3Cd2Ga", "space_group": "R-3m", "property": "electric field gradients and quadrupole couplings", "method": {"name": "r²SCAN", "program": "dft", "known_error": "These runs use's own PAW data, which differ from the ground state's."}, "notes": ["The gradients are for atoms at rest. Vzz is the tensor's principal value of largest size. A coupling is the size of eQVzz/h, for the isotope's tabulated quadrupole moment Q (Stone, IAEA, INDC(NDS)-0833, 2021).", "Spin–orbit coupling is left out, which can move the gradients at and beside Pt. In our tests it moved some heavy elements' by next to nothing, and Bi's in Bi₂Se₃ by over half.", "We haven't compared a gradient at Pt with measurement, so the known error doesn't cover it."], "caution": "Some of these results are doubtful; see the notes after them.", "structure": {"cell": {"a": 5.517, "c": 11.689}, "sites": [["Pt", "9d", 0.5, 0, 0.5], ["Cd", "6c", 0, 0, 0.3773], ["Ga", "3a", 0, 0, 0]], "relaxed_in": "r²SCAN", "starting_structure": "a calculated one from the Alexandria database"}, "values": {"sites": {"Pt": {"Vzz_1e21_V_per_m2": -28.6, "asymmetry": 0.74, "Vzz_axis": "at right angles to c"}, "Cd": {"Vzz_1e21_V_per_m2": -5.18, "asymmetry": 0.0}, "Ga": {"Vzz_1e21_V_per_m2": -12.5, "asymmetry": 0.0, "isotope": "69Ga", "quadrupole_coupling_size_MHz": 51.8, "highest_NQR_line_MHz": 25.9}}}, "ground_state": {"method": "r²SCAN", "program": "dft", "energy_above_hull_meV_per_atom": 0, "magnetic_order": "none"}, "notes_on_the_results": {"notes": ["By Löwdin's projections in the DFT code, Pt's d orbitals hold 9.19 electrons, and dxy + dx²−y² − (dxz + dyz)/2 − dz² is +0.14, with z along the axis of Vzz. These counts move charge from anions to cations, so they compare only between sites with like neighbours, and to about 0.03 electron. A positive imbalance makes Vzz more positive, but uneven p orbitals, which aren't counted, often outweigh it.", "The gradient at Pt is what is left of large parts that cancel.", "At Cd and Ga, a coarser mesh of k-points may change the gradient by up to a quarter, or by 0.04 × 10²¹ V/m² where it is small."]}, "run_times": {"this_property": ["r²SCAN single point with electric field gradients (6 atoms, 16×16×16 k-mesh): 57 s on 4 vCPUs (Intel Xeon).", "r²SCAN single point with electric field gradients on a coarser k-mesh as a check (6 atoms, 13×13×13 k-mesh): 44 s on 4 vCPUs (Intel Xeon).", "r²SCAN single point (6 atoms, 10×10×10 k-mesh): 36 s on 4 vCPUs (Intel Xeon).", "Together these used 9.1 vCPU-minutes."]}}